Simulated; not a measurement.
{"formula": "Ba2Ag4In5", "space_group": "Fmmm", "property": "relaxed structure and formation energy", "method": {"name": "r²SCAN", "program": "dft", "known_error": "On alloys and other crystals with few anions or none in our tests, it missed measured formation enthalpies by 0.05 eV per atom and volumes by 1.5% on average. Its competing phases and elements may have used any of our builds. Put on one zero, their energies agreed within 0.13 meV per atom in nine of ten, but about one magnetic run in fifty ended in another state."}, "notes": ["A learned potential took the relaxation's first steps, and DFT finished it. No distortion of lower symmetry was looked for, except any that an order of spins or orbitals brings, so the crystal may be unstable against one.", "The hull is built from a list of measured and predicted phases of these elements, in the same method. Most of those were relaxed by a learned potential and then loosely by DFT, which in a few left the potential's cell as it was.", "In our tests the cohesive energies of 22 transition metals missed by 0.4 eV per atom on average, and a compound carries its elements' errors in proportion.", "The states at the Fermi level are averaged over about 0.1 eV.", "A label such as In1 counts that element's sites, in the structure's order.", "The formation energy is relative to bcc Ba, fcc Ag and tetragonal In.", "Our list of phases has no other structure of this formula, so none was compared."], "structure": {"cell": {"a": 6.294, "b": 10.712, "c": 17.478}, "sites": [["Ba", "8i", 0, 0, 0.3675], ["Ag", "16m", 0, 0.1417, 0.1349], ["In", "4a", 0, 0, 0], ["In", "8e", 0.25, 0.25, 0], ["In", "8f", 0.25, 0.25, 0.25]], "relaxed_in": "r²SCAN", "before_relaxation": {"source": "a calculated one from the Alexandria database", "space_group": "Fmmm", "cell": {"a": 6.446, "b": 10.758, "c": 17.594}, "sites": [["Ba", "8i", 0, 0, 0.3697], ["Ag", "16m", 0, 0.1404, 0.1359], ["In", "4a", 0, 0, 0], ["In", "8e", 0.25, 0.25, 0], ["In", "8f", 0.25, 0.25, 0.25]]}}, "values": {"formation_energy_eV_per_atom": -0.321, "energy_above_hull_meV_per_atom": 71, "cohesive_energy_eV_per_atom": 2.83, "band_gap_eV": 0.0, "states_at_fermi_level_per_eV_per_atom": 0.44, "unenhanced_sommerfeld_coefficient_mJ_per_K2_per_mol_of_atoms": 1.03, "density_g_per_cm3": 7.22, "volume_Å3_per_atom": 26.78, "magnetic_order": "none", "dimensions_of_bonding": 3, "is_polar": false, "nearest_neighbours_Å": {"Ag–In": 2.8, "Ba–Ag": 3.49}, "neighbours": {"Ba": "8 Ag (4 at 3.49, 2 at 3.84 and 2 at 4.34 Å) and 10 In (4 at 3.72, 4 at 3.87 and 2 at 3.91 Å)", "Ag": "5 In (1 at 2.80, 2 at 2.81 and 2 at 3.06 Å), 1 Ag at 3.04 Å and 4 Ba (2 at 3.49, 1 at 3.84 and 1 at 4.34 Å) [2 more Ag at 3.91 Å]", "In1": "4 Ag at 2.80 Å, 4 In at 3.11 Å and 4 Ba at 3.91 Å [icosahedron]", "In2": "4 Ag at 3.06 Å, 4 In (2 at 3.11 and 2 at 3.15 Å) and 4 Ba at 3.87 Å", "In3": "4 Ag at 2.81 Å, 2 In at 3.15 Å and 4 Ba at 3.72 Å"}, "lowest_mixture_of_other_formulas": [{"formula": "BaAgIn3", "space_group": "I4mm", "share_of_atoms": 0.455, "formation_energy_eV_per_atom": -0.47, "structure_is_from": "OQMD"}, {"formula": "BaIn2", "space_group": "Imma", "share_of_atoms": 0.273, "formation_energy_eV_per_atom": -0.655, "structure_is_from": "the Materials Project"}, {"formula": "Ag", "share_of_atoms": 0.273}], "energy_above_that_mixture_meV_per_atom": 71}, "notes_on_the_results": {"notes": ["No lower state came from starting with parallel or opposed spins."]}, "run_times": {"relaxation_and_ground_state": ["The learned potential PET-MAD, first guess at the structure, which DFT may not use (11 atoms): 9 s on 4 vCPUs (Intel Xeon).", "r²SCAN single point, 8 runs (11 atoms): from 10 s (120 k-points, light settings) to 43 s (300 k-points) on 4 vCPUs (Intel Xeon), summing to 3.1 min.", "r²SCAN single point, 4 runs (spin-polarised, light settings): from 19 s to 40 s (both of those: 22 atoms, 60 k-points) on 16 vCPUs (Intel Xeon), summing to 1.7 min.", "r²SCAN relaxation (11 atoms, 135 k-points, 6 steps): 11 s on 16 vCPUs (Intel Xeon).", "r²SCAN single point with band energies (11 atoms, 189 k-points, bands at 137 k-points): 29 s on 16 vCPUs (Intel Xeon).", "Together these used 52 vCPU-minutes."]}}